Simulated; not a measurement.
{"formula": "CsSrF3", "space_group": "Pm-3m", "property": "Bader charges", "method": {"name": "r²SCAN, with Bader's analysis of the density", "program": "our DFT code", "known_error": "In our tests on over 100 crystals, our DFT code's and VASP's mean charges of an element differed by 0.01 e in the median, and by about 0.3 e at most, in perchlorates, where our DFT code's match a calculation with all the electrons."}, "notes": ["A Bader charge is not an oxidation state: in a salt it's usually smaller, and in an alloy it also counts how the atoms share the space.", "Our own script averages the atoms' charges, and gives any maximum of the density on a bond between two like atoms of a non-metal or metalloid to those atoms.", "The remaining notes are on the crystal's structure and ground state.", "The gap of a halide in r²SCAN is typically 25 to 35% too narrow, by our tests."], "structure": {"cell": {"a": 4.763}, "sites": [["Cs", "1a", 0, 0, 0], ["Sr", "1b", 0.5, 0.5, 0.5], ["F", "3c", 0, 0.5, 0.5]], "relaxed_in": "r²SCAN", "starting_structure": "a calculated one from the Materials Project"}, "values": {"mean_charges_e": {"Cs": 0.91, "Sr": 1.69, "F": -0.87}, "mean_basin_volumes_Å3": {"Cs": 37.1, "Sr": 16.4, "F": 18.2}}, "ground_state": {"method": "r²SCAN", "program": "our DFT code", "energy_above_hull_meV_per_atom": 18, "magnetic_order": "none"}, "run_times": {"this_property": ["Our DFT code, r²SCAN single point with Bader charges (5 atoms, 500 k-points): 4 s on 4 vCPUs (AMD EPYC)."]}}